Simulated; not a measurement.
{"material": "amorphous Al₂O₃", "defect": "Tl in place of Al", "method": "These results are calculated by density functional theory, in the hybrid HSE06 unless a key names another functional. The film is modelled by 6 periodic cells, with no surface, which were chosen from 8 for a low energy and a wide gap. First the learned potential PET-MAD-S 1.6 quenched them from the melt at about 60 K/ps, with springs to keep hot anions from pairing. r²SCAN then aged each by keeping whichever of over 100 local disturbances lowered it, and r²SCAN+rVV10 relaxed it to zero stress. Plain r²SCAN then relaxed its atoms once more. Each site is a random Al atom of a cell. The film only relaxes about the defect, and isn't melted or annealed with it, so an impurity that was there during growth may be bonded otherwise. Our plane-wave PAW DFT code relaxed each charge at fixed volume and spin, first in r²SCAN (500 eV) from distorted starts and from the neighbouring charges' structures, and then in HSE06 (450 eV) from the best of those, at the k-point (¼, ¼, ¼), with Γ too for the band edges. Spin–orbit coupling and zero-point motion are left out. Charged cells have Kumagai and Oba's correction, and vertical levels that of Gake et al., both in our own code, with the film's dielectric constants from perturbation theory in r²SCAN, at Γ in one to three of its cells.", "known_error": "In our tests, mostly on vacancies, H and main-group guests in oxides and nitrides, a site's thermodynamic level in HSE06 moved by 0.05 eV in VASP at the same structures (root mean square), by 0.2 in a cell four times as large, and by 0.2 with 60% more starts, which moved a mean of six sites by 0.1. Most hardly moved, and a few by 1 eV or more. Those starts moved HSE06's vertical levels by 0.4 eV, and formation energies in both HSE06 and r²SCAN by 0.2, apart from two sites in Si₃N₄. Where we compared them, HSE06's gaps of such cells lay from about 1.5 eV under measured ones (SiO₂ and AlN) to about 1 over (Nb₂O₅), so whether a level near an edge is in a real film's gap isn't settled.", "check_against_measurements": "In HSE06, eleven vertical levels in amorphous oxides were 0.9 eV from measured absorption, photoemission and detrapping energies (root mean square), which misses our bar of 0.6, though an absorption also has the attraction that these leave out. The error in a change was 1.2 eV, against 2.1 for predicting none. HSE06's thermodynamic levels in two silicate glasses failed against redox potentials in melts: under 80% of pairs were in order, and changes were worse than predicting none. A melt compensates each charge and these cells don't, and the errors follow the defect's charge, by about 1 eV for each unit.", "definitions": "A level is the Fermi level at which two relaxed charges are equal in energy, whatever barrier lies between them. A vertical level keeps the atoms of its first charge, and has no attraction between electron and hole. Each method's edges are its own highest filled and lowest empty levels of the same cell with nothing added. They can be tail states, and they and the film's own traps can lie on the miscoordinated atoms that a fast quench leaves. U is the level at which a charge gains an electron less that at which it loses one. It is given only at sites where every carrier is on or beside the defect, and the spin on the Tl changes in both steps with no bond between anions made or broken, so its mean needn't be the difference of the mean levels. A carrier counts as spread if under about half of it lies in a sphere of 15 atoms' volume. So small a cell can't hold a shallow, hydrogen-like state. A state with no unpaired electron is spin-restricted. Each method has its own state of each charge, which is the lowest that it found, except that one with a spread carrier has to be 0.7 eV lower to count, and one with a carrier trapped elsewhere 0.5 eV. Charges that weren't tried can be lower, as the film itself can trap further carriers. A bond is any contact within 0.45 Å of the covalent radii's sum that no third atom bridges at over 80°. Formation energies have the Fermi level at the method's own valence edge, and exchange atoms with hcp Tl and fcc Al. They leave out what the glass itself gained, where undoing the defect shows a gain. If the Tl held all the change, its formal valence would be the charge plus 3. An atom's spin or share is that in its Voronoi cell.", "charges_tried": ["+1", "0", "−1", "−2"], "site": "6 of 6", "place_angstrom": [9.16, 10.41, 7.39], "bonds_of_the_Al_that_was_there_in_r2scan": "O at 1.73, O at 1.78, O at 1.78, O at 1.82 Å", "the_host_cells_atoms_by_number_of_bonds_in_r2scan": {"Al": {"4": 23, "5": 18, "6": 3}, "O": {"2": 2, "3": 60, "4": 4}}, "structure_before_relaxing_made_from_the_r2scan_host": {"lattice_angstrom": [[10.379, -0.126, -0.168], [-0.122, 10.994, 0.298], [-0.164, 0.294, 10.325]], "positions_angstrom": {"Al1": [9.37, 5.5, 9.98], "Al2": [4.65, 4.14, 8.92], "Al3": [6.24, 9.67, 0.53], "Al4": [5.31, 1.0, 8.33], "Al5": [2.15, 4.43, 6.67], "Al6": [10.15, 7.38, 1.06], "Al7": [6.72, 7.25, 6.27], "Al8": [5.57, 5.66, 3.26], "Al9": [0.75, 8.6, 6.04], "Al10": [1.83, 10.7, 7.97], "Al11": [3.55, 9.36, 9.43], "Al12": [1.16, 7.33, 8.89], "Al13": [2.05, 1.73, 5.33], "Al14": [7.47, 1.43, 6.8], "Al15": [10.28, 11.08, 3.56], "Al16": [8.65, 8.2, 3.78], "Al17": [3.04, 5.98, 4.01], "Al18": [3.95, 3.55, 1.84], "Al19": [4.0, 6.62, 7.93], "Al20": [2.92, 0.42, 2.65], "Al21": [7.67, 2.97, 0.29], "Al22": [0.22, 1.63, 0.87], "Al23": [8.01, 4.48, 5.14], "Al24": [8.55, 0.62, 9.44], "Al25": [1.61, 8.7, 3.57], "Al26": [1.1, 4.72, 2.21], "Al27": [7.91, 8.29, 9.04], "Al28": [9.87, 2.8, 3.22], "Al29": [7.86, 5.78, 2.03], "Al30": [0.35, 6.05, 4.68], "Al31": [4.38, 8.55, 2.34], "Al32": [7.7, 0.39, 2.15], "Al33": [0.78, 10.07, 10.88], "Al34": [10.03, 5.36, 7.37], "Al35": [4.69, 3.72, 5.64], "Al36": [6.99, 10.04, 4.84], "Al37": [2.98, 2.4, 10.17], "Al38": [3.97, 9.02, 6.15], "Al39": [5.11, 0.81, 4.88], "Al40": [5.52, 6.89, 0.17], "Al41": [7.06, 4.31, 7.69], "Al42": [6.58, 2.65, 3.2], "Al43": [0.52, 2.28, 8.1], "O44": [4.55, 5.19, 4.71], "O45": [7.18, 8.22, 4.81], "O46": [6.41, 8.48, 9.95], "O47": [0.77, 9.97, 4.61], "O48": [6.97, 5.53, 6.29], "O49": [1.69, 1.3, 7.05], "O50": [0.57, 3.09, 1.83], "O51": [8.92, 2.34, 10.09], "O52": [8.6, 4.95, 8.4], "O53": [5.81, 9.51, 2.21], "O54": [10.44, 4.52, 3.46], "O55": [5.61, 1.06, 6.58], "O56": [8.2, 3.13, 3.87], "O57": [7.76, 3.13, 6.46], "O58": [5.17, 9.98, 5.28], "O59": [2.89, 7.78, 8.69], "O60": [2.81, 4.63, 2.67], "O61": [3.76, 3.77, 0.11], "O62": [8.71, 7.18, 10.12], "O63": [7.9, 10.87, 6.22], "O64": [0.64, 3.85, 7.33], "O65": [8.39, 4.48, 0.94], "O66": [7.63, 10.67, 0.83], "O67": [3.2, 5.08, 7.87], "O68": [5.5, 3.97, 2.48], "O69": [1.29, 2.3, 9.73], "O70": [0.74, 8.18, -0.24], "O71": [4.92, 7.58, 6.72], "O72": [1.93, 5.6, 5.42], "O73": [5.42, 2.56, 4.56], "O74": [4.33, 7.06, 3.25], "O75": [9.32, 1.2, 2.35], "O76": [6.41, 3.8, 9.38], "O77": [3.05, 9.62, 2.83], "O78": [6.94, 1.99, 1.59], "O79": [3.31, 0.85, 4.36], "O80": [7.06, 1.18, 8.53], "O81": [4.19, 8.06, 0.6], "O82": [9.46, 1.14, 7.66], "O83": [2.98, 3.16, 5.77], "O84": [8.5, 10.0, 3.59], "O85": [2.47, 8.45, 5.41], "O86": [6.21, 6.28, 1.62], "O87": [0.34, 5.85, 1.19], "O88": [2.14, 10.47, 9.74], "O89": [10.05, 7.63, 4.68], "O90": [1.61, 6.89, 3.4], "O91": [10.93, 8.78, 1.91], "O92": [3.58, 1.74, 1.61], "O93": [5.32, 3.91, 7.24], "O94": [10.02, 11.2, 10.48], "O95": [4.12, 2.17, 8.88], "O96": [3.39, 10.0, 7.56], "O97": [0.5, 5.73, 9.14], "O98": [4.87, 10.58, 9.69], "O99": [1.16, 11.48, 2.37], "O100": [6.63, 0.63, 3.67], "O101": [5.1, 6.08, 9.18], "O102": [7.79, 7.94, 7.4], "O103": [0.53, 7.24, 7.24], "O104": [0.4, 9.88, 7.29], "O105": [7.31, 5.49, 3.72], "O106": [0.53, 1.77, 4.43], "O107": [8.49, 9.93, 8.92], "O108": [8.81, 7.24, 2.33], "O109": [9.52, 5.26, 5.68], "Tl110": [9.16, 10.41, 7.39]}}, "gap_in_hse06_ev": 5.28, "gap_in_r2scan_ev": 4.16, "levels": [{"charges": "+1/0", "above_valence_edge_in_hse06_ev": 0.72, "below_conduction_edge_in_hse06_ev": 4.55, "above_valence_edge_in_r2scan_ev": 0.0, "notes_on_hse06": ["Here a carrier lies mainly on the film's atoms beyond the defect's first neighbours at charge +1, in a trap that the film has anyway or that the defect made."]}, {"charges": "0/−1", "above_valence_edge_in_hse06_ev": 2.63, "below_conduction_edge_in_hse06_ev": 2.64, "above_valence_edge_in_r2scan_ev": 1.67}, {"charges": "−1/−2", "above_valence_edge_in_hse06_ev": 2.67, "below_conduction_edge_in_hse06_ev": 2.6, "above_valence_edge_in_r2scan_ev": 1.83}], "vertical_levels": [{"from_charge": "0", "to_charge": "−1", "above_valence_edge_in_hse06_ev": 4.67, "below_conduction_edge_in_hse06_ev": 0.61}, {"from_charge": "−1", "to_charge": "0", "above_valence_edge_in_hse06_ev": 1.21, "below_conduction_edge_in_hse06_ev": 4.06}, {"from_charge": "−1", "to_charge": "−2", "above_valence_edge_in_hse06_ev": 4.29, "below_conduction_edge_in_hse06_ev": 0.99}, {"from_charge": "−2", "to_charge": "−1", "above_valence_edge_in_hse06_ev": 1.38, "below_conduction_edge_in_hse06_ev": 3.9}], "u_by_charge_in_hse06_ev": {"−1": 0.04}, "states_in_hse06": [{"charge": "+1", "unpaired_electrons": 1, "carriers": "some trapped elsewhere in the film", "lowest_of_the_charges_tried_at_fermi_levels": "below 0.72 eV", "formation_energy_in_r2scan_ev": 6.74, "correction_included_in_hse06_ev": 0.38, "bonds_of_the_added_Tl": "O at 2.04, O at 2.13, O at 2.17, O at 2.27 Å", "atoms_with_most_spin": [{"atom": "O55", "spin": 0.75, "from_the_added_atom_angstrom": 4.4, "bonds": "Al at 1.81, Al at 1.84 Å"}, {"atom": "O96", "spin": 0.18, "from_the_added_atom_angstrom": 5.0, "bonds": "Al at 1.79, Al at 1.81, Al at 2.01 Å"}], "other_minima": [{"uncorrected_energy_over_this_in_hse06_ev": 0.1, "unpaired_electrons": 1}, {"uncorrected_energy_over_this_in_hse06_ev": 0.64, "unpaired_electrons": 1, "carriers": "on or beside the defect"}], "unpaired_electrons_tried_in_either_method": [1], "starts": {"HSE06": 4, "r²SCAN": 17}, "largest_force_ev_per_angstrom": 0.018, "relaxed_positions_of_atoms_that_moved_over_0.15_angstrom": {"Al14": [7.97, 1.66, 6.89], "Al15": [10.56, 11.28, 3.56], "Al31": [4.21, 8.4, 2.3], "Al36": [6.43, 9.69, 3.96], "O45": [7.07, 8.12, 4.7], "O53": [5.72, 9.28, 2.29], "O55": [4.85, 0.79, 6.68], "O57": [7.86, 3.32, 6.54], "O58": [5.04, 9.88, 5.11], "O63": [7.66, 11.39, 5.98], "O66": [7.48, 10.78, 0.8], "O68": [5.44, 3.85, 2.68], "O73": [5.63, 2.44, 4.86], "O78": [7.1, 2.12, 1.67], "O80": [7.02, 1.21, 8.34], "O82": [9.49, 1.28, 7.75], "O84": [8.14, 9.88, 3.34], "O100": [6.34, 0.57, 3.39], "O102": [7.68, 8.06, 7.39], "O104": [0.53, 9.76, 7.28], "O106": [0.67, 1.88, 4.43], "O107": [8.4, 9.93, 9.03], "Tl110": [8.78, 9.99, 6.94]}}, {"charge": "0", "unpaired_electrons": 0, "lowest_of_the_charges_tried_at_fermi_levels": "above 0.72 eV and below 2.63 eV", "formation_energy_in_r2scan_ev": 6.74, "bonds_of_the_added_Tl": "O at 2.02, O at 2.13, O at 2.15, O at 2.27 Å", "unpaired_electrons_tried_in_either_method": [0], "starts": {"HSE06": 2, "r²SCAN": 10}, "largest_force_ev_per_angstrom": 0.024, "relaxed_positions_of_atoms_that_moved_over_0.15_angstrom": {"Al13": [2.2, 1.73, 5.36], "Al14": [7.93, 1.66, 6.91], "Al15": [10.57, 11.28, 3.56], "Al31": [4.22, 8.42, 2.29], "Al36": [6.42, 9.71, 3.96], "O45": [7.06, 8.12, 4.69], "O53": [5.73, 9.31, 2.28], "O55": [4.97, 0.91, 6.63], "O57": [7.83, 3.31, 6.53], "O58": [5.04, 9.88, 5.1], "O63": [7.7, 11.41, 5.96], "O66": [7.49, 10.77, 0.81], "O73": [5.62, 2.52, 4.72], "O75": [9.4, 1.16, 2.47], "O78": [7.1, 2.1, 1.64], "O82": [9.48, 1.29, 7.75], "O84": [8.15, 9.87, 3.35], "O96": [3.31, 9.84, 7.57], "O99": [1.28, 11.56, 2.33], "O100": [6.38, 0.57, 3.4], "O102": [7.67, 8.07, 7.39], "O104": [0.5, 9.75, 7.27], "O106": [0.69, 1.88, 4.44], "Tl110": [8.78, 10.0, 6.94]}}, {"charge": "−1", "unpaired_electrons": 1, "carriers": "on or beside the defect", "lowest_of_the_charges_tried_at_fermi_levels": "above 2.63 eV and below 2.67 eV", "formation_energy_in_r2scan_ev": 8.42, "correction_included_in_hse06_ev": 0.05, "bonds_of_the_added_Tl": "O at 2.21, O at 2.22, O at 2.37, O at 2.38 Å", "atoms_with_most_spin": [{"atom": "Tl110", "spin": 0.43}, {"atom": "O63", "spin": 0.15, "from_the_added_atom_angstrom": 2.2, "bonds": "Al at 1.73, Al at 1.83, Tl at 2.22 Å"}, {"atom": "O104", "spin": 0.12, "from_the_added_atom_angstrom": 2.4, "bonds": "Al at 1.71, Al at 1.74, Tl at 2.37 Å"}], "unpaired_electrons_tried_in_either_method": [1], "starts": {"HSE06": 1, "r²SCAN": 17}, "largest_force_ev_per_angstrom": 0.017, "relaxed_positions_of_atoms_that_moved_over_0.15_angstrom": {"Al7": [6.55, 7.27, 6.19], "Al14": [7.91, 1.71, 7.02], "Al15": [10.63, 11.3, 3.58], "Al31": [4.2, 8.38, 2.29], "Al32": [7.84, 0.45, 2.12], "Al35": [4.75, 3.6, 5.7], "Al36": [6.41, 9.67, 3.92], "Al39": [5.75, 0.72, 5.22], "Al41": [7.04, 4.47, 7.72], "O45": [7.03, 8.07, 4.65], "O53": [5.69, 9.29, 2.28], "O55": [4.91, 1.02, 6.69], "O57": [7.84, 3.34, 6.56], "O63": [7.34, 11.55, 6.11], "O68": [5.47, 3.85, 2.58], "O71": [4.79, 7.55, 6.64], "O73": [5.69, 2.49, 4.74], "O75": [9.44, 1.14, 2.46], "O78": [7.13, 2.09, 1.61], "O79": [3.17, 0.81, 4.28], "O82": [9.47, 1.31, 7.74], "O84": [8.14, 9.84, 3.34], "O95": [4.2, 2.25, 9.01], "O99": [1.29, 11.52, 2.28], "O100": [6.48, 0.56, 3.39], "O102": [7.49, 7.99, 7.44], "O104": [0.63, 9.74, 7.35], "O106": [0.64, 1.9, 4.48], "O107": [8.35, 9.96, 8.92], "Tl110": [8.7, 9.91, 6.73]}}, {"charge": "−2", "unpaired_electrons": 0, "carriers": "on or beside the defect", "lowest_of_the_charges_tried_at_fermi_levels": "above 2.67 eV", "formation_energy_in_r2scan_ev": 10.24, "correction_included_in_hse06_ev": 0.49, "bonds_of_the_added_Tl": "O at 2.29, O at 2.35, O at 2.52, Al at 2.76 Å", "unpaired_electrons_tried_in_either_method": [0, 2], "starts": {"HSE06": 1, "r²SCAN": 31}, "largest_force_ev_per_angstrom": 0.048, "relaxed_positions_of_atoms_that_moved_over_0.15_angstrom": {"Al1": [9.41, 5.65, 9.9], "Al7": [6.5, 7.24, 6.18], "Al10": [1.97, 10.69, 8.05], "Al12": [1.02, 7.71, 8.65], "Al14": [7.88, 1.68, 6.99], "Al15": [10.63, 11.3, 3.56], "Al27": [7.78, 8.37, 9.07], "Al31": [4.18, 8.36, 2.31], "Al32": [7.84, 0.46, 2.11], "Al35": [4.74, 3.55, 5.72], "Al36": [6.4, 9.69, 3.93], "Al39": [5.71, 0.73, 5.22], "Al41": [7.05, 4.46, 7.7], "O44": [4.55, 5.03, 4.71], "O45": [7.02, 8.06, 4.64], "O46": [6.37, 8.45, 10.13], "O53": [5.67, 9.3, 2.29], "O55": [4.84, 1.11, 6.68], "O57": [7.83, 3.32, 6.54], "O63": [7.25, 11.54, 6.11], "O68": [5.46, 3.83, 2.55], "O71": [4.72, 7.51, 6.6], "O73": [5.67, 2.49, 4.71], "O75": [9.45, 1.14, 2.43], "O78": [7.16, 2.11, 1.6], "O79": [3.18, 0.83, 4.25], "O80": [6.99, 1.31, 8.48], "O82": [9.44, 1.31, 7.72], "O84": [8.12, 9.84, 3.32], "O86": [6.16, 6.12, 1.6], "O89": [10.13, 7.68, 4.49], "O95": [4.19, 2.25, 9.0], "O96": [3.51, 9.92, 7.65], "O97": [0.48, 6.01, 9.05], "O99": [1.29, 11.48, 2.25], "O100": [6.46, 0.56, 3.35], "O102": [7.33, 7.92, 7.49], "O103": [0.44, 7.18, 7.01], "O104": [0.88, 9.45, 7.64], "O106": [0.65, 1.91, 4.44], "O107": [8.28, 9.98, 8.87], "Tl110": [8.7, 9.82, 6.56]}}]}